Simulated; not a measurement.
{"formula": "V2Mo3Al", "space_group": "C2/m", "property": "optical response and colour of a metal", "method": {"name": "r²SCAN", "program": "dft", "known_error": "In our tests on 21 metals, its reflectance near 633 nm missed the measured one by 4 percentage points in the median, but by 19 to 28 in copper, TiN and AuAl₂, and in an earlier test by 38 in VN."}, "notes": ["The spectrum is that of independent particles, without local fields or spin–orbit coupling. The free electrons' damping isn't calculated, but taken as 0.1 eV. The transitions between bands are smeared by 0.1 eV, and their lifetimes, which would smooth peaks and dips, are left out.", "A reflectance is a flat surface's at normal incidence, and the colour is that of its mirror reflection in daylight. They and ε are means over polarisations. The film is free-standing and has that mean ε, and the sunlight is AM1.5G. The sphere is far smaller than the wavelength, and a value for a range is a mean over photon energy. The dip is the lowest clear local minimum from 390 to 750 nm, and its place is only rough.", "The lowest plasmon is taken as the first energy at which ε₁ rises through zero with an ε₂ under 2, or under 5 if that zero is sharp. The strongest peak of energy loss can lie far higher. Over 8 eV ε₁ often grazes zero, so the plasmon can be many eV wide, and another zero could have counted. Its energy hasn't been tested against measurement."], "structure": {"cell": {"a": 12.998, "b": 4.389, "c": 7.511, "beta": 124.53}, "sites": [["V", "4i", 0.0368, 0, 0.2089], ["V", "4i", 0.2875, 0, 0.4436], ["Mo", "4i", 0.1243, 0, 0.6205], ["Mo", "4i", 0.2083, 0, 0.038], ["Mo", "4i", 0.4623, 0, 0.2926], ["Al", "4i", 0.3737, 0, 0.863]], "relaxed_in": "r²SCAN", "starting_structure": "a calculated one from the Alexandria database"}, "values": {"unscreened_plasma_energy_of_free_electrons_eV": 3.22, "least_unscreened_plasma_energy_over_polarisations_eV": 2.74, "polarisation_of_plasmon_and_onset": "in the direction in which the crystal conducts best", "lowest_plasmon_eV": 22.48, "interband_onset_eV": null, "reflectance_percent": {"450 nm": 56, "550 nm": 58, "633 nm": 59, "650 nm": 60}, "permittivity_at_633_nm": {"ε1": 1.2, "ε2": 30}, "dip_in_reflectance": {"wavelength_nm": 410, "reflectance_percent": 56}, "interband_ε2": {"0.5 eV": 98, "0.75 eV": 73, "1 eV": 62, "1.25 eV": 44, "1.5 eV": 37, "2 eV": 29, "3 eV": 24, "5 eV": 13}, "colour_CIELAB": {"L*": 81, "a*": 1, "b*": 1, "C*": 2}, "sunlight_absorbed_by_an_opaque_piece_percent": 37, "daylight_through_a_10_nm_film_percent": 15, "width_of_hyperbolic_range_eV": 0.0, "absorption_of_a_small_sphere_in_water_um2_per_um3": {"400 to 700 nm": 9.5, "700 to 1350 nm": 3.4}, "mean_interband_ε2_from_800_to_2500_nm": 60}, "ground_state": {"method": "r²SCAN", "program": "dft", "energy_above_hull_meV_per_atom": 85, "magnetic_order": "none"}, "notes_on_the_results": {"notes": ["The free electrons' plasma energy is 3.22 eV (3.5 along b, 3.4 nearly perpendicular to the ab plane and 2.7 at 9° from a). The plasmon is given for light polarised in the direction in which the crystal conducts best. That polarisation's ε₁ first rises through zero at 0.72 eV, but with an ε₂ of 70 that is too damped to count as a plasmon. The lowest zero that is sharp, or has little loss, is the plasmon at 22.48 eV.", "For light polarised in the direction in which the crystal conducts best, the ε₂ of the transitions between bands is already over 1 at 0.3 eV, the lowest energy that is looked at, so no onset is given. A clear window, in which it stays under 1 just above the plasmon, is looked for only where the plasmon lies under 5 eV.", "At 633 nm, by axis, ε is −0.64 + 29i along b, 1.3 + 30i at 56° from c and 3.0 + 31i at 22° from a.", "The absorption of a small sphere of it in water has no strong, clear peak between 0.5 and 5 eV, but rises to 38 μm² per μm³ by 5 eV. The sphere's plasmon needs ε₁ near −3.5 and a small ε₂.", "From 0.32 eV to 1.99 eV, ε₁ is negative for one polarisation and positive for another, and that is the widest of several such stretches. But to count as hyperbolic it has to be larger in size than ε₂ in both, and no such range is 0.05 eV wide. Within that stretch it comes nearest at 1.28 eV, where ε is −8.9 + 45i at 51° from a and 7.1 + 41i at 17° from c."]}, "run_times": {"this_property": ["r²SCAN single point with independent-particle optics (12 atoms, 320 k-points, 80-point k-mesh for the optics, 177 bands, k·p interpolation between the k-points): 34 s on 16 vCPUs (AMD EPYC)."]}}